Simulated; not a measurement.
{"material": "amorphous Ga₀.₆Y₀.₄O₁.₅ on GaN", "family": "amorphous insulators on GaN and silicon carbide", "design": {"channel": "GaN", "host": "Ga", "guest": "Y", "share": 0.4, "nitrogen": 0}, "what": "one periodic stack of amorphous Ga₀.₆Y₀.₄O₁.₅ and GaN(0001), with two interfaces", "formula": "Ga149Y19H18N120O81", "method": "Quenched from the melt with the learned potential PET-MAD, and partly relaxed in r²SCAN with the channel's inner planes held. The barriers use this stack's line-up, HSE06 edges for the channel, and dielectric-dependent PBE0 edges for the vibrating glass. The channel is two mirrored halves, whose backs are capped with hydrogen and face each other across a gap.", "check_against_measurements": {"summary": "Barriers for holes were compared with 18 photoemission values from three groups, mostly of simple oxides on GaN. A change of insulator within one group's values was 0.63 eV off, against 1.03 eV for predicting no change, but among the metal oxides alone it was hardly better than predicting no change. Barriers for electrons failed the same check (1.6 eV off, no better than no change), and oxynitrides, the interface's own dipole and the other properties are unchecked.", "properties": {"barrier for holes": {"bar": "missed, with an error in a change of 0.63 eV, where 0.5 was allowed and predicting no change gives 1.03", "least_change_taken_as_resolved": "0.65 eV"}}, "failed": {"barrier for electrons": "an error in a change of 1.63 eV, against a bar of 0.50 and 1.60 for predicting no change"}}, "known_limit": "Against 12 measured cases on GaN and SiC, ten of this method's conduction edges were within about 0.8 eV, as often high as low. MgO's was about 3 eV too low, and that of an oxide of Al and Ti 1.5 eV too high. So a change in the barrier for electrons between insulators was no better than predicting none.", "caveats": ["By our own rule, a cell is partly crystallised if its cations' strongest Bragg peak is over half a perfect crystal's. Glassy ones have 0.15 to 0.4 of it, and some lie between.", "The hybrid's gaps of these glasses can miss those of real films by about 2 eV either way. Silica's is 9.9 eV against a measured 8.9 (Afanas'ev and Stesmans, 2000), and MgO's barriers on GaN are 2.3 eV for holes and 0.1 for electrons, against a measured 1.2 and 2.8 (Supardan and colleagues, 2019)."], "against_photoemission": "This very pair wasn't compared. In the check's Ga₂O₃ on GaN, the insulator's conduction edge over the channel's valence edge is 0.38 eV below one group's measured value, and the barrier for holes is within 0.1 eV of one group's measured value. This design may miss by another amount.", "quench_ps": 13.8, "partly_crystallised": false, "strongest_bragg_peak_of_the_cations": 0.268, "barriers_ev": {"electrons": 0.469, "holes": 1.687}, "r2scan_gap_at_one_k_point_ev": 1.778, "largest_force_left_ev_angstrom": 0.098, "structure_from_learned_potential": {"lattice_angstrom": [[9.567, 5.524, 0.0], [-9.567, 5.524, 0.0], [0.0, 0.0, 46.821]], "sites_fractional": [["Ga", 0.0002, 0.5005, 0.6006], ["Ga", 0.1677, 0.8395, 0.5992], ["Ga", 0.0049, 0.0089, 0.6013], ["Ga", 0.1611, 0.3394, 0.6002], ["Ga", 0.3425, 0.6743, 0.601], ["Ga", 0.336, 0.1692, 0.5983], ["Ga", 0.4886, 0.4874, 0.5975], ["Ga", 0.6716, 0.8415, 0.5984], ["Ga", 0.4987, 0.0058, 0.5979], ["Ga", 0.6716, 0.3369, 0.598], ["Ga", 0.8362, 0.6701, 0.6003], ["Ga", 0.8307, 0.1672, 0.6015], ["N", 0.1698, 0.6699, 0.5873], ["N", 0.331, 0.0026, 0.5843], ["N", 0.1712, 0.1759, 0.5863], ["N", 0.3301, 0.503, 0.5858], ["N", 0.5034, 0.8394, 0.5851], ["N", 0.502, 0.3313, 0.5841], ["N", 0.6623, 0.6634, 0.5874], ["N", 0.839, 0.0059, 0.5857], ["N", 0.6681, 0.169, 0.5851], ["N", 0.8384, 0.5065, 0.5855], ["N", 0.9998, 0.8382, 0.5862], ["N", 0.9952, 0.3343, 0.5856], ["Ga", 0.1671, 0.6667, 0.5449], ["Ga", 0.333, 0.0002, 0.5433], ["Ga", 0.167, 0.168, 0.5444], ["Ga", 0.3321, 0.5004, 0.5441], ["Ga", 0.5001, 0.8337, 0.5438], ["Ga", 0.5003, 0.3327, 0.5431], ["Ga", 0.6664, 0.6661, 0.5446], ["Ga", 0.8348, 0.0017, 0.5443], ["Ga", 0.6676, 0.1669, 0.5439], ["Ga", 0.8348, 0.5013, 0.544], ["Ga", 0.9999, 0.8343, 0.5444], ["Ga", 0.9989, 0.3332, 0.5443], ["N", 0.0, 0.5, 0.5301], ["N", 0.1667, 0.8333, 0.5301], ["N", 0.0, 0.0, 0.5301], ["N", 0.1667, 0.3333, 0.5301], ["N", 0.3333, 0.6667, 0.5301], ["N", 0.3333, 0.1667, 0.5301], ["N", 0.5, 0.5, 0.5301], ["N", 0.6667, 0.8333, 0.5301], ["N", 0.5, 0.0, 0.5301], ["N", 0.6667, 0.3333, 0.5301], ["N", 0.8333, 0.6667, 0.5301], ["N", 0.8333, 0.1667, 0.5301], ["Ga", 0.0, 0.5, 0.4883], ["Ga", 0.1667, 0.8333, 0.4883], ["Ga", 0.0, 0.0, 0.4883], ["Ga", 0.1667, 0.3333, 0.4883], ["Ga", 0.3333, 0.6667, 0.4883], ["Ga", 0.3333, 0.1667, 0.4883], ["Ga", 0.5, 0.5, 0.4883], ["Ga", 0.6667, 0.8333, 0.4883], ["Ga", 0.5, 0.0, 0.4883], ["Ga", 0.6667, 0.3333, 0.4883], ["Ga", 0.8333, 0.6667, 0.4883], ["Ga", 0.8333, 0.1667, 0.4883], ["N", 0.1667, 0.6667, 0.4746], ["N", 0.3333, 1.0, 0.4746], ["N", 0.1667, 0.1667, 0.4746], ["N", 0.3333, 0.5, 0.4746], ["N", 0.5, 0.8333, 0.4746], ["N", 0.5, 0.3333, 0.4746], ["N", 0.6667, 0.6667, 0.4746], ["N", 0.8333, 1.0, 0.4746], ["N", 0.6667, 0.1667, 0.4746], ["N", 0.8333, 0.5, 0.4746], ["N", 0.0, 0.8333, 0.4746], ["N", 1.0, 0.3333, 0.4746], ["Ga", 0.1667, 0.6667, 0.4328], ["Ga", 0.3333, 1.0, 0.4328], ["Ga", 0.1667, 0.1667, 0.4328], ["Ga", 0.3333, 0.5, 0.4328], ["Ga", 0.5, 0.8333, 0.4328], ["Ga", 0.5, 0.3333, 0.4328], ["Ga", 0.6667, 0.6667, 0.4328], ["Ga", 0.8333, 1.0, 0.4328], ["Ga", 0.6667, 0.1667, 0.4328], ["Ga", 0.8333, 0.5, 0.4328], ["Ga", 0.0, 0.8333, 0.4328], ["Ga", 1.0, 0.3333, 0.4328], ["N", 0.0, 0.5, 0.4192], ["N", 0.1667, 0.8333, 0.4192], ["N", 0.0, 0.0, 0.4192], ["N", 0.1667, 0.3333, 0.4192], ["N", 0.3333, 0.6667, 0.4192], ["N", 0.3333, 0.1667, 0.4192], ["N", 0.5, 0.5, 0.4192], ["N", 0.6667, 0.8333, 0.4192], ["N", 0.5, 0.0, 0.4192], ["N", 0.6667, 0.3333, 0.4192], ["N", 0.8333, 0.6667, 0.4192], ["N", 0.8333, 0.1667, 0.4192], ["Ga", 0.0, 0.5, 0.3774], ["Ga", 0.1667, 0.8333, 0.3774], ["Ga", 0.0, 0.0, 0.3774], ["Ga", 0.1667, 0.3333, 0.3774], ["Ga", 0.3333, 0.6667, 0.3774], ["Ga", 0.3333, 0.1667, 0.3774], ["Ga", 0.5, 0.5, 0.3774], ["Ga", 0.6667, 0.8333, 0.3774], ["Ga", 0.5, 0.0, 0.3774], ["Ga", 0.6667, 0.3333, 0.3774], ["Ga", 0.8333, 0.6667, 0.3774], ["Ga", 0.8333, 0.1667, 0.3774], ["N", 0.1667, 0.6667, 0.3637], ["N", 0.3333, 1.0, 0.3637], ["N", 0.1667, 0.1667, 0.3637], ["N", 0.3333, 0.5, 0.3637], ["N", 0.5, 0.8333, 0.3637], ["N", 0.5, 0.3333, 0.3637], ["N", 0.6667, 0.6667, 0.3637], ["N", 0.8333, 1.0, 0.3637], ["N", 0.6667, 0.1667, 0.3637], ["N", 0.8333, 0.5, 0.3637], ["N", 0.0, 0.8333, 0.3637], ["N", 1.0, 0.3333, 0.3637], ["H", 0.3333, 1.0, 0.3419], ["H", 0.1667, 0.1667, 0.3419], ["H", 0.3333, 0.5, 0.3419], ["H", 0.5, 0.8333, 0.3419], ["H", 0.6667, 0.6667, 0.3419], ["H", 0.6667, 0.1667, 0.3419], ["H", 0.8333, 0.5, 0.3419], ["H", 0.0, 0.8333, 0.3419], ["H", 1.0, 0.3333, 0.3419], ["Ga", 0.0034, 0.4969, 0.0018], ["Ga", 0.1666, 0.8294, 0.9966], ["Ga", 0.0005, 0.9965, 0.9999], ["Ga", 0.1651, 0.3286, 0.0008], ["Ga", 0.3349, 0.6638, 0.0016], ["Ga", 0.3308, 0.1631, 0.9998], ["Ga", 0.5004, 0.4988, 0.0014], ["Ga", 0.6719, 0.8343, 0.0022], ["Ga", 0.5027, 0.9958, 0.9985], ["Ga", 0.6709, 0.3305, 0.0005], ["Ga", 0.8332, 0.6563, 0.0003], ["Ga", 0.8376, 0.1659, 0.0022], ["N", 0.1687, 0.667, 0.0134], ["N", 0.3344, 0.9962, 0.0116], ["N", 0.1661, 0.1621, 0.0142], ["N", 0.3327, 0.4954, 0.0142], ["N", 0.5027, 0.8321, 0.0145], ["N", 0.5016, 0.3307, 0.0129], ["N", 0.6696, 0.6645, 0.0137], ["N", 0.8373, 0.9989, 0.0147], ["N", 0.6665, 0.1624, 0.0135], ["N", 0.835, 0.4941, 0.0149], ["N", 0.0004, 0.8277, 0.0126], ["N", 0.0017, 0.3312, 0.0153], ["Ga", 0.167, 0.6676, 0.0552], ["Ga", 0.3333, 0.9989, 0.0543], ["Ga", 0.1665, 0.1659, 0.0555], ["Ga", 0.333, 0.4993, 0.0558], ["Ga", 0.5004, 0.8338, 0.0557], ["Ga", 0.5001, 0.3327, 0.0552], ["Ga", 0.6675, 0.6665, 0.0556], ["Ga", 0.8344, 0.9999, 0.056], ["Ga", 0.666, 0.1658, 0.0553], ["Ga", 0.8335, 0.4993, 0.056], ["Ga", 0.0007, 0.8326, 0.0547], ["Ga", 0.0005, 0.3333, 0.0563], ["N", 0.0, 0.5, 0.0691], ["N", 0.1667, 0.8333, 0.0691], ["N", 0.0, 0.0, 0.0691], ["N", 0.1667, 0.3333, 0.0691], ["N", 0.3333, 0.6667, 0.0691], ["N", 0.3333, 0.1667, 0.0691], ["N", 0.5, 0.5, 0.0691], ["N", 0.6667, 0.8333, 0.0691], ["N", 0.5, 0.0, 0.0691], ["N", 0.6667, 0.3333, 0.0691], ["N", 0.8333, 0.6667, 0.0691], ["N", 0.8333, 0.1667, 0.0691], ["Ga", 0.0, 0.5, 0.1109], ["Ga", 0.1667, 0.8333, 0.1109], ["Ga", 0.0, 0.0, 0.1109], ["Ga", 0.1667, 0.3333, 0.1109], ["Ga", 0.3333, 0.6667, 0.1109], ["Ga", 0.3333, 0.1667, 0.1109], ["Ga", 0.5, 0.5, 0.1109], ["Ga", 0.6667, 0.8333, 0.1109], ["Ga", 0.5, 0.0, 0.1109], ["Ga", 0.6667, 0.3333, 0.1109], ["Ga", 0.8333, 0.6667, 0.1109], ["Ga", 0.8333, 0.1667, 0.1109], ["N", 0.1667, 0.6667, 0.1246], ["N", 0.3333, 1.0, 0.1246], ["N", 0.1667, 0.1667, 0.1246], ["N", 0.3333, 0.5, 0.1246], ["N", 0.5, 0.8333, 0.1246], ["N", 0.5, 0.3333, 0.1246], ["N", 0.6667, 0.6667, 0.1246], ["N", 0.8333, 1.0, 0.1246], ["N", 0.6667, 0.1667, 0.1246], ["N", 0.8333, 0.5, 0.1246], ["N", 0.0, 0.8333, 0.1246], ["N", 1.0, 0.3333, 0.1246], ["Ga", 0.1667, 0.6667, 0.1664], ["Ga", 0.3333, 1.0, 0.1664], ["Ga", 0.1667, 0.1667, 0.1664], ["Ga", 0.3333, 0.5, 0.1664], ["Ga", 0.5, 0.8333, 0.1664], ["Ga", 0.5, 0.3333, 0.1664], ["Ga", 0.6667, 0.6667, 0.1664], ["Ga", 0.8333, 1.0, 0.1664], ["Ga", 0.6667, 0.1667, 0.1664], ["Ga", 0.8333, 0.5, 0.1664], ["Ga", 0.0, 0.8333, 0.1664], ["Ga", 1.0, 0.3333, 0.1664], ["N", 0.0, 0.5, 0.1801], ["N", 0.1667, 0.8333, 0.1801], ["N", 0.0, 0.0, 0.1801], ["N", 0.1667, 0.3333, 0.1801], ["N", 0.3333, 0.6667, 0.1801], ["N", 0.3333, 0.1667, 0.1801], ["N", 0.5, 0.5, 0.1801], ["N", 0.6667, 0.8333, 0.1801], ["N", 0.5, 0.0, 0.1801], ["N", 0.6667, 0.3333, 0.1801], ["N", 0.8333, 0.6667, 0.1801], ["N", 0.8333, 0.1667, 0.1801], ["Ga", 0.0, 0.5, 0.2219], ["Ga", 0.1667, 0.8333, 0.2219], ["Ga", 0.0, 0.0, 0.2219], ["Ga", 0.1667, 0.3333, 0.2219], ["Ga", 0.3333, 0.6667, 0.2219], ["Ga", 0.3333, 0.1667, 0.2219], ["Ga", 0.5, 0.5, 0.2219], ["Ga", 0.6667, 0.8333, 0.2219], ["Ga", 0.5, 0.0, 0.2219], ["Ga", 0.6667, 0.3333, 0.2219], ["Ga", 0.8333, 0.6667, 0.2219], ["Ga", 0.8333, 0.1667, 0.2219], ["N", 0.1667, 0.6667, 0.2356], ["N", 0.3333, 1.0, 0.2356], ["N", 0.1667, 0.1667, 0.2356], ["N", 0.3333, 0.5, 0.2356], ["N", 0.5, 0.8333, 0.2356], ["N", 0.5, 0.3333, 0.2356], ["N", 0.6667, 0.6667, 0.2356], ["N", 0.8333, 1.0, 0.2356], ["N", 0.6667, 0.1667, 0.2356], ["N", 0.8333, 0.5, 0.2356], ["N", 0.0, 0.8333, 0.2356], ["N", 1.0, 0.3333, 0.2356], ["H", 0.3333, 1.0, 0.2573], ["H", 0.1667, 0.1667, 0.2573], ["H", 0.3333, 0.5, 0.2573], ["H", 0.5, 0.8333, 0.2573], ["H", 0.6667, 0.6667, 0.2573], ["H", 0.6667, 0.1667, 0.2573], ["H", 0.8333, 0.5, 0.2573], ["H", 0.0, 0.8333, 0.2573], ["H", 1.0, 0.3333, 0.2573], ["O", 0.7686, 0.0024, 0.7964], ["O", 0.0932, 0.5902, 0.812], ["O", 0.5861, 0.8535, 0.86], ["Y", 0.2454, 0.644, 0.7669], ["Y", 0.3305, 0.8083, 0.9317], ["Ga", 0.4254, 0.3794, 0.876], ["Ga", 0.291, 0.3581, 0.7794], ["O", 0.1646, 0.8221, 0.9566], ["O", 0.0511, 0.2287, 0.6919], ["O", 0.6354, 0.4906, 0.6829], ["Y", 0.4778, 0.5374, 0.7226], ["Ga", 0.9221, 0.5007, 0.7894], ["O", 0.0978, 0.9544, 0.8998], ["Ga", 0.6285, 0.2861, 0.8316], ["O", 0.336, 0.8809, 0.6861], ["O", 0.4819, 0.0117, 0.6366], ["O", 0.8795, 0.1699, 0.7414], ["Ga", 0.3428, 0.0172, 0.6596], ["Ga", 0.0364, 0.5885, 0.883], ["O", 0.2966, 0.8263, 0.7441], ["O", 0.1503, 0.2708, 0.7543], ["O", 0.9306, 0.8877, 0.8342], ["O", 0.2048, 0.8832, 0.7971], ["O", 0.902, 0.3164, 0.8003], ["O", 0.2933, 0.5096, 0.7995], ["Ga", 0.6409, 0.8303, 0.7804], ["O", 0.5076, 0.5149, 0.9609], ["O", 0.7647, 0.3797, 0.8611], ["O", 0.8653, 0.339, 0.917], ["O", 0.6219, 0.34, 0.7347], ["O", 0.1777, 0.8564, 0.6389], ["O", 0.7791, 0.6512, 0.855], ["Ga", 0.8056, 0.1644, 0.7769], ["O", 0.2884, 0.5413, 0.7324], ["Ga", 0.1872, 0.4577, 0.8908], ["Ga", 0.6991, 0.8585, 0.712], ["O", 0.1348, 0.3076, 0.9623], ["O", 0.3914, 0.964, 0.8948], ["Y", 0.4233, 0.9894, 0.7743], ["Y", 0.0293, 0.0654, 0.7327], ["O", 0.4837, 0.3267, 0.8446], ["O", 0.06, 0.7405, 0.8617], ["Ga", 0.946, 0.8301, 0.8702], ["Ga", 0.8491, 0.4689, 0.942], ["O", 0.0423, 0.438, 0.8654], ["Ga", 0.1688, 0.7703, 0.8285], ["O", 0.6778, 0.3386, 0.9603], ["O", 0.0022, 0.9849, 0.9604], ["O", 0.8409, 0.1577, 0.9625], ["Ga", 0.6737, 0.8505, 0.8929], ["Y", 0.6219, 0.6407, 0.6533], ["Ga", 0.517, 0.677, 0.9484], ["O", 0.6389, 0.1361, 0.7637], ["O", 0.0804, 0.8907, 0.7378], ["O", 0.9962, 0.4738, 0.9626], ["O", 0.1368, 0.3447, 0.6395], ["Y", 0.8283, 0.2187, 0.875], ["O", 0.0172, 0.5071, 0.7563], ["O", 0.3572, 0.671, 0.9628], ["O", 0.8746, 0.9044, 0.7021], ["Y", 0.8379, 0.5009, 0.6697], ["Y", 0.0623, 0.3742, 0.7263], ["O", 0.2176, 0.2442, 0.8124], ["O", 0.6424, 0.7599, 0.7459], ["Ga", 0.2435, 0.9193, 0.718], ["O", 0.3614, 0.3298, 0.701], ["O", 0.0181, 0.6858, 0.6864], ["O", 0.5098, 0.7461, 0.914], ["Y", 0.4493, 0.679, 0.8293], ["O", 0.4675, 0.42, 0.7661], ["Ga", 0.4795, 0.947, 0.861], ["Y", 0.1491, 0.1559, 0.9333], ["Y", 0.9939, 0.8605, 0.6688], ["Ga", 0.6887, 0.0099, 0.9453], ["O", 0.7327, 0.032, 0.9071], ["O", 0.8923, 0.3507, 0.6923], ["O", 0.8353, 0.6797, 0.6405], ["O", 0.3676, 0.6956, 0.6403], ["O", 0.4575, 0.4433, 0.637], ["O", 0.2707, 0.0297, 0.8469], ["Ga", 0.5794, 0.3388, 0.7723], ["Y", 0.184, 0.6852, 0.6615], ["O", 0.9538, 0.1635, 0.8423], ["Y", 0.5437, 0.8946, 0.663], ["O", 0.7216, 0.4136, 0.8002], ["O", 0.3582, 0.1746, 0.639], ["O", 0.0834, 0.2907, 0.9093], ["O", 0.8175, 0.1654, 0.6404], ["Ga", 0.3302, 0.1783, 0.8235], ["O", 0.647, 0.9873, 0.7039], ["O", 0.3325, 0.4764, 0.8679], ["O", 0.3248, 0.1841, 0.9607], ["O", 0.5578, 0.7114, 0.6904], ["O", 0.3348, 0.7923, 0.843], ["O", 0.5838, 0.4658, 0.8994], ["O", 0.8368, 0.6226, 0.9612], ["O", 0.0015, 0.4982, 0.6405], ["Ga", 0.9877, 0.3172, 0.9427], ["O", 0.3371, 0.223, 0.9011], ["O", 0.6776, 0.8467, 0.6374], ["O", 0.9128, 0.6818, 0.7913], ["O", 0.0409, 0.0327, 0.6396], ["O", 0.4659, 0.808, 0.79], ["O", 0.5183, 0.9843, 0.9585], ["O", 0.6426, 0.7069, 0.808], ["Ga", 0.8019, 0.706, 0.8172], ["O", 0.6765, 0.8414, 0.962], ["Y", 0.5074, 0.3394, 0.9391], ["Ga", 0.0504, 0.8553, 0.7757], ["Ga", 0.9669, 0.2874, 0.6606], ["Y", 0.7019, 0.1917, 0.7169], ["O", 0.3644, 0.0899, 0.7393], ["Ga", 0.9381, 0.0357, 0.8145], ["Y", 0.2067, 0.2221, 0.6639], ["O", 0.8229, 0.8219, 0.8997], ["O", 0.6818, 0.3626, 0.6365], ["Y", 0.092, 0.3746, 0.8235], ["O", 0.6127, 0.1218, 0.8485], ["O", 0.5149, 0.1874, 0.6837], ["O", 0.1861, 0.6136, 0.9059], ["O", 0.8956, 0.5901, 0.9067], ["Ga", 0.7434, 0.5122, 0.8793], ["Ga", 0.5284, 0.3314, 0.657], ["O", 0.9949, 0.9885, 0.7806], ["Ga", 0.2789, 0.0389, 0.885], ["Ga", 0.4474, 0.2383, 0.7153], ["O", 0.2021, 0.0258, 0.688], ["O", 0.4714, 0.1897, 0.7997], ["Y", 0.9627, 0.8048, 0.9357]]}, "structure_after_r2scan": {"lattice_angstrom": [[9.567, 5.524, 0.0], [-9.567, 5.524, 0.0], [0.0, 0.0, 46.821]], "sites_fractional": [["Ga", 0.0004, 0.5029, 0.5998], ["Ga", 0.1673, 0.8393, 0.599], ["Ga", 0.0048, 0.0088, 0.6012], ["Ga", 0.1595, 0.3391, 0.6005], ["Ga", 0.3409, 0.6744, 0.6008], ["Ga", 0.3359, 0.1695, 0.598], ["Ga", 0.4887, 0.4882, 0.5974], ["Ga", 0.6707, 0.8405, 0.5983], ["Ga", 0.4984, 0.0058, 0.5977], ["Ga", 0.6715, 0.337, 0.5974], ["Ga", 0.8353, 0.6703, 0.6], ["Ga", 0.8304, 0.167, 0.601], ["N", 0.1704, 0.6715, 0.5867], ["N", 0.3308, 0.0029, 0.5843], ["N", 0.1709, 0.1762, 0.5864], ["N", 0.329, 0.5025, 0.5861], ["N", 0.503, 0.8395, 0.5851], ["N", 0.5016, 0.3316, 0.584], ["N", 0.6619, 0.6634, 0.5871], ["N", 0.8386, 0.0053, 0.5858], ["N", 0.6679, 0.1688, 0.585], ["N", 0.8375, 0.5071, 0.5851], ["N", 0.9996, 0.8385, 0.5862], ["N", 0.9948, 0.3348, 0.5856], ["Ga", 0.1673, 0.6672, 0.5447], ["Ga", 0.3329, 0.0002, 0.5433], ["Ga", 0.1669, 0.1681, 0.5445], ["Ga", 0.3318, 0.5003, 0.5442], ["Ga", 0.5, 0.8338, 0.5438], ["Ga", 0.5002, 0.3327, 0.543], ["Ga", 0.6664, 0.6662, 0.5445], ["Ga", 0.8348, 0.0015, 0.5443], ["Ga", 0.6675, 0.1668, 0.5438], ["Ga", 0.8347, 0.5015, 0.5438], ["Ga", 0.9999, 0.8343, 0.5444], ["Ga", 0.9989, 0.3332, 0.5442], ["N", 0.0, 0.5, 0.5301], ["N", 0.1667, 0.8333, 0.5301], ["N", 0.0, 0.0, 0.5301], ["N", 0.1667, 0.3333, 0.5301], ["N", 0.3333, 0.6667, 0.5301], ["N", 0.3333, 0.1667, 0.5301], ["N", 0.5, 0.5, 0.5301], ["N", 0.6667, 0.8333, 0.5301], ["N", 0.5, 0.0, 0.5301], ["N", 0.6667, 0.3333, 0.5301], ["N", 0.8333, 0.6667, 0.5301], ["N", 0.8333, 0.1667, 0.5301], ["Ga", 0.0, 0.5, 0.4883], ["Ga", 0.1667, 0.8333, 0.4883], ["Ga", 0.0, 0.0, 0.4883], ["Ga", 0.1667, 0.3333, 0.4883], ["Ga", 0.3333, 0.6667, 0.4883], ["Ga", 0.3333, 0.1667, 0.4883], ["Ga", 0.5, 0.5, 0.4883], ["Ga", 0.6667, 0.8333, 0.4883], ["Ga", 0.5, 0.0, 0.4883], ["Ga", 0.6667, 0.3333, 0.4883], ["Ga", 0.8333, 0.6667, 0.4883], ["Ga", 0.8333, 0.1667, 0.4883], ["N", 0.1667, 0.6667, 0.4746], ["N", 0.3333, 1.0, 0.4746], ["N", 0.1667, 0.1667, 0.4746], ["N", 0.3333, 0.5, 0.4746], ["N", 0.5, 0.8333, 0.4746], ["N", 0.5, 0.3333, 0.4746], ["N", 0.6667, 0.6667, 0.4746], ["N", 0.8333, 1.0, 0.4746], ["N", 0.6667, 0.1667, 0.4746], ["N", 0.8333, 0.5, 0.4746], ["N", 0.0, 0.8333, 0.4746], ["N", 1.0, 0.3333, 0.4746], ["Ga", 0.1667, 0.6667, 0.4328], ["Ga", 0.3333, 1.0, 0.4328], ["Ga", 0.1667, 0.1667, 0.4328], ["Ga", 0.3333, 0.5, 0.4328], ["Ga", 0.5, 0.8333, 0.4328], ["Ga", 0.5, 0.3333, 0.4328], ["Ga", 0.6667, 0.6667, 0.4328], ["Ga", 0.8333, 1.0, 0.4328], ["Ga", 0.6667, 0.1667, 0.4328], ["Ga", 0.8333, 0.5, 0.4328], ["Ga", 0.0, 0.8333, 0.4328], ["Ga", 1.0, 0.3333, 0.4328], ["N", 0.0, 0.5, 0.4192], ["N", 0.1667, 0.8333, 0.4192], ["N", 0.0, 0.0, 0.4192], ["N", 0.1667, 0.3333, 0.4192], ["N", 0.3333, 0.6667, 0.4192], ["N", 0.3333, 0.1667, 0.4192], ["N", 0.5, 0.5, 0.4192], ["N", 0.6667, 0.8333, 0.4192], ["N", 0.5, 0.0, 0.4192], ["N", 0.6667, 0.3333, 0.4192], ["N", 0.8333, 0.6667, 0.4192], ["N", 0.8333, 0.1667, 0.4192], ["Ga", 0.0, 0.5, 0.3774], ["Ga", 0.1667, 0.8333, 0.3774], ["Ga", 0.0, 0.0, 0.3774], ["Ga", 0.1667, 0.3333, 0.3774], ["Ga", 0.3333, 0.6667, 0.3774], ["Ga", 0.3333, 0.1667, 0.3774], ["Ga", 0.5, 0.5, 0.3774], ["Ga", 0.6667, 0.8333, 0.3774], ["Ga", 0.5, 0.0, 0.3774], ["Ga", 0.6667, 0.3333, 0.3774], ["Ga", 0.8333, 0.6667, 0.3774], ["Ga", 0.8333, 0.1667, 0.3774], ["N", 0.1667, 0.6667, 0.3637], ["N", 0.3333, 1.0, 0.3637], ["N", 0.1667, 0.1667, 0.3637], ["N", 0.3333, 0.5, 0.3637], ["N", 0.5, 0.8333, 0.3637], ["N", 0.5, 0.3333, 0.3637], ["N", 0.6667, 0.6667, 0.3637], ["N", 0.8333, 1.0, 0.3637], ["N", 0.6667, 0.1667, 0.3637], ["N", 0.8333, 0.5, 0.3637], ["N", 0.0, 0.8333, 0.3637], ["N", 1.0, 0.3333, 0.3637], ["H", 0.3333, 1.0, 0.3419], ["H", 0.1667, 0.1667, 0.3419], ["H", 0.3333, 0.5, 0.3419], ["H", 0.5, 0.8333, 0.3419], ["H", 0.6667, 0.6667, 0.3419], ["H", 0.6667, 0.1667, 0.3419], ["H", 0.8333, 0.5, 0.3419], ["H", 0.0, 0.8333, 0.3419], ["H", 1.0, 0.3333, 0.3419], ["Ga", 0.0019, 0.497, 0.0015], ["Ga", 0.1647, 0.8295, 0.9964], ["Ga", 0.9991, 0.9967, 0.9997], ["Ga", 0.1636, 0.3289, 0.0005], ["Ga", 0.3331, 0.664, 0.0014], ["Ga", 0.3292, 0.1635, 0.9994], ["Ga", 0.4989, 0.499, 0.001], ["Ga", 0.6702, 0.8343, 0.0019], ["Ga", 0.5008, 0.9958, 0.9984], ["Ga", 0.6693, 0.3305, 0.0002], ["Ga", 0.8317, 0.6564, 0.0001], ["Ga", 0.8362, 0.1659, 0.0019], ["N", 0.1671, 0.6671, 0.0132], ["N", 0.3329, 0.9967, 0.0115], ["N", 0.1647, 0.1625, 0.014], ["N", 0.3315, 0.4956, 0.014], ["N", 0.5014, 0.8322, 0.0144], ["N", 0.5004, 0.3312, 0.0127], ["N", 0.6683, 0.6647, 0.0135], ["N", 0.8358, 0.999, 0.0145], ["N", 0.6653, 0.1626, 0.0133], ["N", 0.8336, 0.4941, 0.0148], ["N", 0.999, 0.8281, 0.0125], ["N", 0.0002, 0.3312, 0.0152], ["Ga", 0.1667, 0.6676, 0.0551], ["Ga", 0.333, 0.999, 0.0543], ["Ga", 0.1663, 0.1661, 0.0554], ["Ga", 0.3327, 0.4992, 0.0557], ["Ga", 0.5002, 0.8339, 0.0557], ["Ga", 0.4999, 0.3328, 0.0551], ["Ga", 0.6673, 0.6665, 0.0555], ["Ga", 0.8343, 0.0, 0.0559], ["Ga", 0.6659, 0.1658, 0.0553], ["Ga", 0.8333, 0.4992, 0.0559], ["Ga", 0.0005, 0.8327, 0.0546], ["Ga", 0.0003, 0.3333, 0.0562], ["N", 0.0, 0.5, 0.0691], ["N", 0.1667, 0.8333, 0.0691], ["N", 0.0, 0.0, 0.0691], ["N", 0.1667, 0.3333, 0.0691], ["N", 0.3333, 0.6667, 0.0691], ["N", 0.3333, 0.1667, 0.0691], ["N", 0.5, 0.5, 0.0691], ["N", 0.6667, 0.8333, 0.0691], ["N", 0.5, 0.0, 0.0691], ["N", 0.6667, 0.3333, 0.0691], ["N", 0.8333, 0.6667, 0.0691], ["N", 0.8333, 0.1667, 0.0691], ["Ga", 0.0, 0.5, 0.1109], ["Ga", 0.1667, 0.8333, 0.1109], ["Ga", 0.0, 0.0, 0.1109], ["Ga", 0.1667, 0.3333, 0.1109], ["Ga", 0.3333, 0.6667, 0.1109], ["Ga", 0.3333, 0.1667, 0.1109], ["Ga", 0.5, 0.5, 0.1109], ["Ga", 0.6667, 0.8333, 0.1109], ["Ga", 0.5, 0.0, 0.1109], ["Ga", 0.6667, 0.3333, 0.1109], ["Ga", 0.8333, 0.6667, 0.1109], ["Ga", 0.8333, 0.1667, 0.1109], ["N", 0.1667, 0.6667, 0.1246], ["N", 0.3333, 1.0, 0.1246], ["N", 0.1667, 0.1667, 0.1246], ["N", 0.3333, 0.5, 0.1246], ["N", 0.5, 0.8333, 0.1246], ["N", 0.5, 0.3333, 0.1246], ["N", 0.6667, 0.6667, 0.1246], ["N", 0.8333, 1.0, 0.1246], ["N", 0.6667, 0.1667, 0.1246], ["N", 0.8333, 0.5, 0.1246], ["N", 0.0, 0.8333, 0.1246], ["N", 1.0, 0.3333, 0.1246], ["Ga", 0.1667, 0.6667, 0.1664], ["Ga", 0.3333, 1.0, 0.1664], ["Ga", 0.1667, 0.1667, 0.1664], ["Ga", 0.3333, 0.5, 0.1664], ["Ga", 0.5, 0.8333, 0.1664], ["Ga", 0.5, 0.3333, 0.1664], ["Ga", 0.6667, 0.6667, 0.1664], ["Ga", 0.8333, 1.0, 0.1664], ["Ga", 0.6667, 0.1667, 0.1664], ["Ga", 0.8333, 0.5, 0.1664], ["Ga", 0.0, 0.8333, 0.1664], ["Ga", 1.0, 0.3333, 0.1664], ["N", 0.0, 0.5, 0.1801], ["N", 0.1667, 0.8333, 0.1801], ["N", 0.0, 0.0, 0.1801], ["N", 0.1667, 0.3333, 0.1801], ["N", 0.3333, 0.6667, 0.1801], ["N", 0.3333, 0.1667, 0.1801], ["N", 0.5, 0.5, 0.1801], ["N", 0.6667, 0.8333, 0.1801], ["N", 0.5, 0.0, 0.1801], ["N", 0.6667, 0.3333, 0.1801], ["N", 0.8333, 0.6667, 0.1801], ["N", 0.8333, 0.1667, 0.1801], ["Ga", 0.0, 0.5, 0.2219], ["Ga", 0.1667, 0.8333, 0.2219], ["Ga", 0.0, 0.0, 0.2219], ["Ga", 0.1667, 0.3333, 0.2219], ["Ga", 0.3333, 0.6667, 0.2219], ["Ga", 0.3333, 0.1667, 0.2219], ["Ga", 0.5, 0.5, 0.2219], ["Ga", 0.6667, 0.8333, 0.2219], ["Ga", 0.5, 0.0, 0.2219], ["Ga", 0.6667, 0.3333, 0.2219], ["Ga", 0.8333, 0.6667, 0.2219], ["Ga", 0.8333, 0.1667, 0.2219], ["N", 0.1667, 0.6667, 0.2356], ["N", 0.3333, 1.0, 0.2356], ["N", 0.1667, 0.1667, 0.2356], ["N", 0.3333, 0.5, 0.2356], ["N", 0.5, 0.8333, 0.2356], ["N", 0.5, 0.3333, 0.2356], ["N", 0.6667, 0.6667, 0.2356], ["N", 0.8333, 1.0, 0.2356], ["N", 0.6667, 0.1667, 0.2356], ["N", 0.8333, 0.5, 0.2356], ["N", 0.0, 0.8333, 0.2356], ["N", 1.0, 0.3333, 0.2356], ["H", 0.3333, 1.0, 0.2573], ["H", 0.1667, 0.1667, 0.2573], ["H", 0.3333, 0.5, 0.2573], ["H", 0.5, 0.8333, 0.2573], ["H", 0.6667, 0.6667, 0.2573], ["H", 0.6667, 0.1667, 0.2573], ["H", 0.8333, 0.5, 0.2573], ["H", 0.0, 0.8333, 0.2573], ["H", 1.0, 0.3333, 0.2573], ["O", 0.7641, 0.0023, 0.7965], ["O", 0.0849, 0.5897, 0.8123], ["O", 0.5806, 0.8534, 0.8598], ["Y", 0.2359, 0.6449, 0.7672], ["Y", 0.3251, 0.8086, 0.9316], ["Ga", 0.417, 0.3782, 0.8759], ["Ga", 0.2832, 0.3571, 0.78], ["O", 0.1603, 0.8223, 0.9564], ["O", 0.0484, 0.2212, 0.6928], ["O", 0.6381, 0.4866, 0.6823], ["Y", 0.4681, 0.539, 0.7238], ["Ga", 0.9145, 0.5006, 0.7896], ["O", 0.0916, 0.9523, 0.8997], ["Ga", 0.6201, 0.2846, 0.8318], ["O", 0.3343, 0.8824, 0.6862], ["O", 0.481, 0.0112, 0.6364], ["O", 0.8737, 0.1699, 0.7416], ["Ga", 0.3418, 0.0171, 0.6594], ["Ga", 0.0301, 0.5896, 0.8832], ["O", 0.2933, 0.8268, 0.744], ["O", 0.1467, 0.2718, 0.754], ["O", 0.9244, 0.8863, 0.8342], ["O", 0.1971, 0.8792, 0.7967], ["O", 0.896, 0.3166, 0.8001], ["O", 0.2846, 0.5085, 0.7996], ["Ga", 0.6342, 0.8306, 0.7811], ["O", 0.504, 0.5146, 0.9606], ["O", 0.7536, 0.3758, 0.8617], ["O", 0.8603, 0.3392, 0.917], ["O", 0.6187, 0.3415, 0.7354], ["O", 0.1773, 0.8571, 0.6388], ["O", 0.7726, 0.6489, 0.8548], ["Ga", 0.7986, 0.1634, 0.7772], ["O", 0.2794, 0.5437, 0.7323], ["Ga", 0.1799, 0.4582, 0.8908], ["Ga", 0.6942, 0.8583, 0.7125], ["O", 0.1324, 0.3094, 0.962], ["O", 0.3856, 0.9634, 0.8946], ["Y", 0.4169, 0.9885, 0.7745], ["Y", 0.0227, 0.0647, 0.7328], ["O", 0.4749, 0.3257, 0.8445], ["O", 0.0531, 0.7403, 0.8617], ["Ga", 0.9386, 0.828, 0.8701], ["Ga", 0.8452, 0.4696, 0.942], ["O", 0.0346, 0.4387, 0.8656], ["Ga", 0.1625, 0.7707, 0.8286], ["O", 0.6737, 0.3391, 0.96], ["O", 0.9989, 0.9858, 0.9602], ["O", 0.8377, 0.1576, 0.9623], ["Ga", 0.6665, 0.8489, 0.8928], ["Y", 0.6219, 0.6388, 0.6544], ["Ga", 0.5119, 0.6765, 0.9482], ["O", 0.6318, 0.1316, 0.7634], ["O", 0.0782, 0.8934, 0.7378], ["O", 0.9925, 0.4741, 0.9624], ["O", 0.1298, 0.3389, 0.64], ["Y", 0.8209, 0.2175, 0.875], ["O", 0.0088, 0.5059, 0.7562], ["O", 0.3524, 0.6706, 0.9625], ["O", 0.8692, 0.9032, 0.7022], ["Y", 0.8403, 0.5002, 0.6689], ["Y", 0.0563, 0.3734, 0.7266], ["O", 0.2078, 0.2409, 0.8124], ["O", 0.635, 0.7613, 0.7464], ["Ga", 0.2419, 0.9219, 0.718], ["O", 0.3616, 0.3345, 0.7011], ["O", 0.016, 0.6865, 0.6864], ["O", 0.503, 0.7415, 0.9135], ["Y", 0.4413, 0.6772, 0.8294], ["O", 0.4599, 0.4204, 0.7665], ["Ga", 0.4733, 0.9455, 0.8608], ["Y", 0.1447, 0.1566, 0.933], ["Y", 0.992, 0.8607, 0.669], ["Ga", 0.6846, 0.0104, 0.9452], ["O", 0.7249, 0.0305, 0.9069], ["O", 0.8897, 0.3442, 0.6914], ["O", 0.8345, 0.6807, 0.6403], ["O", 0.3638, 0.696, 0.64], ["O", 0.4599, 0.4447, 0.6367], ["O", 0.2632, 0.0272, 0.8467], ["Ga", 0.5717, 0.3397, 0.7727], ["Y", 0.1825, 0.6852, 0.662], ["O", 0.9471, 0.1638, 0.8424], ["Y", 0.541, 0.8927, 0.6626], ["O", 0.714, 0.4122, 0.8006], ["O", 0.3586, 0.1754, 0.6387], ["O", 0.0772, 0.2904, 0.9092], ["O", 0.8141, 0.1579, 0.6399], ["Ga", 0.3219, 0.1768, 0.8236], ["O", 0.6462, 0.9889, 0.703], ["O", 0.3231, 0.4737, 0.8676], ["O", 0.3212, 0.1847, 0.9603], ["O", 0.5537, 0.7091, 0.6911], ["O", 0.3287, 0.7919, 0.8427], ["O", 0.5753, 0.4658, 0.8992], ["O", 0.8341, 0.6234, 0.9612], ["O", 0.0043, 0.512, 0.6391], ["Ga", 0.9838, 0.3178, 0.9425], ["O", 0.3299, 0.2212, 0.9008], ["O", 0.6724, 0.8415, 0.6372], ["O", 0.9037, 0.6807, 0.7907], ["O", 0.0404, 0.0334, 0.6396], ["O", 0.4586, 0.807, 0.7901], ["O", 0.514, 0.9841, 0.9584], ["O", 0.6349, 0.7053, 0.8083], ["Ga", 0.7948, 0.7046, 0.8172], ["O", 0.6718, 0.8413, 0.9617], ["Y", 0.5033, 0.3386, 0.9387], ["Ga", 0.0435, 0.855, 0.7756], ["Ga", 0.9599, 0.268, 0.6621], ["Y", 0.6957, 0.1899, 0.717], ["O", 0.3645, 0.0916, 0.7388], ["Ga", 0.9335, 0.0358, 0.8149], ["Y", 0.2088, 0.2225, 0.6642], ["O", 0.8169, 0.8222, 0.8994], ["O", 0.6827, 0.3602, 0.6358], ["Y", 0.0844, 0.3752, 0.8238], ["O", 0.6051, 0.1197, 0.8478], ["O", 0.5126, 0.1875, 0.6837], ["O", 0.1816, 0.6162, 0.9055], ["O", 0.8886, 0.5897, 0.9066], ["Ga", 0.7358, 0.5112, 0.8795], ["Ga", 0.5305, 0.3303, 0.6564], ["O", 0.9892, 0.9887, 0.7807], ["Ga", 0.2718, 0.0368, 0.8848], ["Ga", 0.4472, 0.2425, 0.7152], ["O", 0.2002, 0.0267, 0.6877], ["O", 0.463, 0.1893, 0.7996], ["Y", 0.9565, 0.8054, 0.9355]]}, "definitions": "The barrier for holes is the channel's valence edge less the insulator's, and that for electrons is the insulator's conduction edge less the channel's. By our own rule, the glass's valence edge passes over one filled level for every 20 anions, which in oxides usually puts it 0.2 to 0.7 eV under the highest, and with nitrogen can put it further. Its conduction edge passes over up to as many empty levels that are spread over fewer than ten atoms.", "run_times": ["r²SCAN and HSE06 on the channel's crystal (4 atoms): 11 s on 16 vCPUs (Intel Xeon).", "melt, quench and vibrations of the glass with PET-MAD, 6 runs (110 atoms): 1,584 to 2,793 s each on 4 vCPUs (AMD EPYC).", "r²SCAN relaxation of the glass in the DFT code, 6 runs (110 atoms): 148 to 642 s each on 16 vCPUs (AMD EPYC).", "levels of the glass in the DFT code, once with HSE06 and twice with dielectric-dependent PBE0, 6 runs (110 atoms): 291 to 576 s each on 16 vCPUs (AMD EPYC).", "melt and quench of the insulator on the channel with PET-MAD, 10 runs (297 atoms): 1,192 to 2,265 s each on 16 vCPUs (AMD EPYC, Intel Xeon).", "r²SCAN relaxation of the stack in the DFT code, 10 runs (387 atoms): 355 to 868 s each on 16 vCPUs (AMD EPYC)."]}